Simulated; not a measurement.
{"formula": "Ba3WN4", "space_group": "Pbca", "property": "band gap", "method": {"name": "HSE06, without phonons or spin–orbit coupling, but for the values that name the coupling", "program": "dft", "known_error": "In our tests on 150 semiconductors to which it gave 1 to 4 eV, HSE06 missed the measured gap by 0.3 eV on average, and was up to about 1 eV too narrow in ionic ones."}, "notes": ["HSE06's band edges were sought on its k-mesh, at points where the ground state's bands lie at or near their edges, and where its own levels pointed to a narrower gap. So a place that symmetry doesn't fix is usually taken from those bands, and is only rough.", "The change that spin–orbit coupling makes to the gap is from HSE06 made self-consistent with it.", "Coordinates of k are in the reciprocal axes of the conventional cell."], "values": {"band_gap_eV": 2.93, "gap_type": "direct", "valence_top_at": "near k = (0, 0.22, 0)", "conduction_bottom_at": "near k = (0, 0.22, 0)", "least_direct_gap_eV": 2.93, "band_gap_with_spin_orbit_eV": 2.92, "least_direct_gap_with_spin_orbit_eV": 2.92}, "structure": {"cell": {"a": 10.433, "b": 12.2, "c": 10.902}, "sites": [["Ba", "8c", 0.0319, 0.1051, 0.1249], ["Ba", "8c", 0.1251, 0.6432, 0.0294], ["Ba", "8c", 0.1994, 0.1196, 0.7216], ["W", "8c", 0.1982, 0.1142, 0.4038], ["N", "8c", 0.0731, 0.0161, 0.3472], ["N", "8c", 0.1207, 0.2192, 0.5034], ["N", "8c", 0.1894, 0.5368, 0.506], ["N", "8c", 0.2111, 0.6779, 0.2727]], "relaxed_in": "r²SCAN", "starting_structure": "a calculated one from the Materials Project"}, "ground_state": {"method": "r²SCAN", "program": "dft", "energy_above_hull_meV_per_atom": 0, "band_gap_eV": 2.26, "band_gap_with_spin_orbit_eV": 2.25, "magnetic_order": "none"}, "notes_on_the_results": {"notes": ["The valence bands are as high at Γ, to within 0.01 eV."]}, "run_times": {"this_property": ["HSE06 single point with band energies, 2 runs (64 atoms, 4 k-points): 95 s (bands at 1 k-point) and 3.0 min (bands at 7 k-points) on 32 vCPUs.", "HSE06+SOC single point with band energies (64 atoms, 4 k-points, bands at 1 k-point): 8.7 min on 32 vCPUs (AMD EPYC).", "Together these used 7.1 vCPU-hours."]}}